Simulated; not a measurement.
{"formula": "La11Ni4Ag9", "space_group": "Cmmm", "property": "relaxed structure and formation energy", "method": {"name": "r²SCAN", "program": "dft", "known_error": "On alloys and other crystals with few anions or none in our tests, it missed measured formation enthalpies by 0.05 eV per atom and volumes by 1.5% on average. Its competing phases and elements may have used any of our builds. Put on one zero, their energies agreed within 0.13 meV per atom in nine of ten, but about one magnetic run in fifty ended in another state."}, "notes": ["A learned potential took the relaxation's first steps, and DFT finished it. No distortion of lower symmetry was looked for, except any that an order of spins or orbitals brings, so the crystal may be unstable against one.", "The hull is built from a list of measured and predicted phases of these elements, in the same method. Most of those were relaxed by a learned potential and then loosely by DFT, which in a few left the potential's cell as it was.", "In our tests the cohesive energies of 22 transition metals missed by 0.4 eV per atom on average, and a compound carries its elements' errors in proportion.", "The states at the Fermi level are averaged over about 0.1 eV.", "A label such as La1 counts that element's sites, in the structure's order.", "The formation energy is relative to double hcp La, ferromagnetic fcc Ni and fcc Ag.", "Our list of phases has no other structure of this formula, so none was compared."], "values": {"formation_energy_eV_per_atom": -0.274, "energy_above_hull_meV_per_atom": 10, "cohesive_energy_eV_per_atom": 3.93, "band_gap_eV": 0.0, "states_at_fermi_level_per_eV_per_atom": 0.85, "unenhanced_sommerfeld_coefficient_mJ_per_K2_per_mol_of_atoms": 2.01, "density_g_per_cm3": 7.57, "volume_Å3_per_atom": 24.97, "magnetic_order": "none", "dimensions_of_bonding": 3, "is_polar": false, "nearest_neighbours_Å": {"La–Ni": 2.84, "Ni–Ag": 2.98, "La–Ag": 3.2}, "neighbours": {"La1": "8 Ag at 3.22 Å and 4 La (2 at 3.67 and 2 at 3.77 Å) [cuboctahedron]", "La2 and La4": "4 Ni at 2.95 Å, 6 Ag at 3.33 to 3.40 Å and 6 La at 3.77 to 3.96 Å", "La3": "8 Ag (4 at 3.24 and 4 at 3.55 Å) and 5 La (2 at 3.57, 1 at 3.67 and 2 at 3.77 Å)", "La5": "2 Ni at 2.84 Å (83° apart), 6 Ag (2 at 3.20, 2 at 3.23 and 2 at 3.55 Å) and 6 La at 3.57 to 3.81 Å", "Ni": "6 La (2 at 2.84 and 4 at 2.95 Å) and 3 Ag (1 at 2.98, 1 at 3.05 and 1 at 3.09 Å)", "Ag1": "4 Ni at 3.09 Å, 8 La (4 at 3.36 and 4 at 3.40 Å) and 2 Ag at 3.77 Å", "Ag2 and Ag3": "1 Ni at 2.98 to 3.05 Å, 3 Ag (1 at 3.00 to 3.06 and 2 at 3.77 Å) and 8 La at 3.20 to 3.55 Å"}, "shortest_distances_of_other_pairs_Å": {"Ni–Ni": 3.77}, "lowest_mixture_of_other_formulas": [{"formula": "La4Ni2Ag3", "space_group": "P2/m", "share_of_atoms": 0.75, "formation_energy_eV_per_atom": -0.289, "structure_is_by_analogy": true}, {"formula": "LaAg", "space_group": "Pnma", "share_of_atoms": 0.25, "formation_energy_eV_per_atom": -0.268, "structure_is_by_analogy": true}], "energy_above_that_mixture_meV_per_atom": 10}, "structure": {"cell": {"a": 14.543, "b": 21.839, "c": 3.774}, "sites": [["La", "2a", 0, 0, 0], ["La", "4g", 0.3056, 0, 0], ["La", "4i", 0, 0.1681, 0], ["La", "4i", 0, 0.3727, 0], ["La", "8p", 0.2454, 0.1679, 0], ["Ni", "8q", 0.1503, 0.4001, 0.5], ["Ag", "2c", 0.5, 0, 0.5], ["Ag", "8q", 0.1031, 0.2675, 0.5], ["Ag", "8q", 0.145, 0.0702, 0.5]], "relaxed_in": "r²SCAN", "before_relaxation": {"source": "a calculated one from the Alexandria database", "space_group": "Cmmm", "cell": {"a": 14.722, "b": 21.89, "c": 3.793}, "sites": [["La", "2a", 0, 0, 0], ["La", "4g", 0.3057, 0, 0], ["La", "4i", 0, 0.1666, 0], ["La", "4i", 0, 0.3712, 0], ["La", "8p", 0.2473, 0.1676, 0], ["Ni", "8q", 0.1491, 0.4005, 0.5], ["Ag", "2c", 0.5, 0, 0.5], ["Ag", "8q", 0.104, 0.265, 0.5], ["Ag", "8q", 0.1441, 0.0713, 0.5]]}}, "notes_on_the_results": {"notes": ["The relaxed crystal is itself among the listed phases, one from Alexandria.", "No lower state came from starting with parallel or opposed spins."]}, "run_times": {"relaxation_and_ground_state": ["The learned potential PET-OMat, first guess at the structure, which DFT may not use (24 atoms): 11 s on 4 vCPUs (AMD EPYC).", "r²SCAN single point, 15 runs: from 20 s (24 atoms, 56 k-points, light settings) to 5.9 min (48 atoms, 28 k-points, spin-polarised, light settings) on 4 vCPUs, summing to 31 min.", "r²SCAN single point, 6 runs (spin-polarised, light settings): from 15 s (24 atoms, 56 k-points) to 39 s (48 atoms, 45 k-points) on 16 vCPUs, summing to 2.8 min.", "r²SCAN single point (48 atoms, 28 k-points, spin-polarised, light settings): 6 s on one H100 GPU.", "r²SCAN relaxation (24 atoms, 64 k-points, 5 steps): 1.9 min on 4 vCPUs (Intel Xeon Platinum 8488C).", "r²SCAN single point with band energies (24 atoms, 99 k-points, bands at 94 k-points): 1.7 min on 16 vCPUs (Intel Xeon).", "Together these used 3.4 vCPU-hours and 6 s of an H100."]}}